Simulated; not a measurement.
{"material": "amorphous Ge₄₂Sb₂₃Se₃₅", "nominal_atomic_percent": {"Ge": 42.0, "Sb": 23.0, "Se": 35.0}, "how_its_cells_were_made": "A learned potential (a NEP) cooled 6 melts of about 100 atoms (starting temperature 1200 K) at 0.7 K/ps, under 0.3 GPa, and another, PET-MAD, annealed them. VASP, in r²SCAN+rVV10 without spin, then relaxed each glass's atoms and volume at 0 K. The melts were cooled under a load, which was chosen to bring six trial glasses near their measured densities. So fast a quench leaves more disorder than a real glass has, and the composition may really crystallise or unmix.", "cells": 6, "density": {"method": "The volume that VASP's r²SCAN+rVV10 gave after the learned potential's quench.", "known_error": "It was about 4% under the measured density in 32 chalcogenide glasses and films.", "g_per_cm3": 5.16}, "thermal_conductivity": {"method": "Calculated by the harmonic theory of Allen and Feldman, in r²SCAN+rVV10 without spin, by our plane-wave PAW DFT code. That relaxed each cell's atoms again at its volume, to 0.003 eV/Å, and found its force constants by perturbation theory, at 300 eV and Γ. They were interpolated to 4×4×4 wavevectors. The long-ranged forces of the Born charges are left out in every cell, and the levels there are smeared by 0.05 eV. A mode's diffusivity sums its couplings to the others by the heat flux, and we gave that sum's delta function a Gaussian's standard deviation of 0.39 to 0.42 meV, which is four spacings of the lower half of the modes. The modes have Bose–Einstein statistics, and the structure is frozen at every temperature. Anharmonicity, the long free paths of sound waves, any electrons' heat and a film's interfaces are left out.", "known_error": "It usually reads low, and it failed its check on changes. For about 35 chalcogenide glasses and films at room temperature, it gave a median of about 0.75 of the measured value, and 0.6 to 1.15 for eight in ten. Most bulk selenides read about 0.7, as did Ge₂Sb₂Te₅, the best-measured film, while one laboratory's films and two Te-rich glasses mostly read high. It followed the changes among bulk Ge–Ga–Se glasses, but among like tellurides it did worse than assuming none. Other temperatures are unchecked, and many such glasses soften or crystallise below 600 K.", "numerical_tests": "In tests on about ten chalcogenide cells, another k-point moved the value at 300 K by up to 4%, and the recommended 500 eV by about 1% at most. Leaving out the Born charges' forces lowered it by 2 to 6%. VASP's force constants, with our own sum, gave 7% more in one cell. Twice the atoms moved GeSe₂'s by −1 ± 3%.", "cautions": ["Some of these results are doubtful; see the notes after them."], "at_300_k_w_per_m_k": 0.184, "its_standard_error_over_the_cells": 0.003, "by_cell_at_300_k_w_per_m_k": {"1": 0.183, "2": 0.188, "3": 0.195, "4": 0.181, "5": 0.176, "6": 0.184}, "thermal_diffusivity_at_300_k_mm2_per_s": 0.13, "by_temperature_w_per_m_k": {"100 K": 0.166, "150 K": 0.177, "200 K": 0.181, "250 K": 0.183, "300 K": 0.184, "400 K": 0.186, "500 K": 0.186, "600 K": 0.187}, "notes_on_the_results": {"cautions": ["In cell 6, some interpolated modes away from Γ are imaginary, and are left out.", "Cell 3: Its response to a field was very uneven, or off by over 10% by the program's estimate, so it was run again without the field.", "Cell 5: Its response to a field was very uneven, or off by over 10% by the program's estimate, so it was run again without the field."]}}, "minimum_thermal_conductivity": {"method": "Cahill and Pohl's formula, for comparison, with the speeds of sound from Voigt's averages of VASP's r²SCAN+rVV10 elastic constants. For those a learned potential proposed how the ions follow a strain.", "known_error": "It reads high. For about 35 chalcogenides, the value at 300 K was a median 1.3 times the measured one, and 1.1 to 2.1 for eight in ten. Such cells' Young's moduli average about 14% under the measured ones, so the speeds are probably a little low.", "longitudinal_and_transverse_speeds_km_per_s": [2.93, 1.66], "at_300_k_w_per_m_k": 0.37, "at_high_temperature_w_per_m_k": 0.38}, "thermodynamics": {"method": "Our harmonic sums over the same r²SCAN+rVV10 modes of our DFT code, at constant volume.", "known_error": "They weren't checked against measurements. They leave out anharmonicity, expansion, the glass transition and the configurational entropy.", "heat_capacity_j_per_g_k": {"100 K": 0.205, "150 K": 0.244, "200 K": 0.261, "250 K": 0.271, "300 K": 0.276, "400 K": 0.282, "500 K": 0.285, "600 K": 0.286}, "vibrational_entropy_at_300_k_j_per_k_and_mole_of_atoms": 40.6, "zero_point_energy_mev_per_atom": 25.8}, "vibrations": {"method": "Our sums over the same harmonic r²SCAN+rVV10 modes and Allen–Feldman diffusivities of our DFT code, with the cells pooled. A participation ratio is 1 where all atoms share a mode's energy equally.", "known_error": "They weren't checked against measurements. In four cells of various glasses, VASP's wavenumbers agreed within about 5 cm⁻¹ (root mean square). So small a cell describes the lowest band poorly, and overstates a localised mode's participation ratio.", "columns": ["per cent of the modes", "their mean diffusivity in mm²/s", "per cent of the conductivity at 300 K", "their mean participation ratio at Γ"], "by_wavenumber_per_cm": {"0 to 20": [1.0, 0.876, 7.0, 0.17], "20 to 40": [6.4, 0.351, 18.3, 0.42], "40 to 60": [11.0, 0.253, 22.4, 0.47], "60 to 80": [12.8, 0.203, 20.8, 0.49], "80 to 100": [10.8, 0.147, 12.7, 0.45], "100 to 120": [7.3, 0.101, 5.8, 0.36], "120 to 140": [5.0, 0.07, 2.8, 0.27], "140 to 160": [5.9, 0.053, 2.4, 0.22], "160 to 180": [5.6, 0.044, 1.9, 0.2], "180 to 200": [6.8, 0.035, 1.8, 0.19], "200 to 220": [7.0, 0.027, 1.4, 0.15], "220 to 240": [6.2, 0.021, 1.0, 0.13], "240 to 260": [5.9, 0.022, 0.9, 0.14], "260 to 280": [5.4, 0.016, 0.6, 0.11], "280 to 300": [2.6, 0.007, 0.1, 0.07], "300 to 320": [0.2, 0.0, 0.0, 0.03]}}, "run_times": ["r²SCAN+rVV10 relaxation, perturbation theory and Allen–Feldman sums in our DFT code, 6 runs (97 to 103 atoms): 718 to 1,029 s each on 16 vCPUs (AMD EPYC).", "r²SCAN+rVV10 relaxation, perturbation theory with a field and Allen–Feldman sums in our DFT code, 2 runs (97 atoms): 831 to 1,322 s each on 16 vCPUs (AMD EPYC)."]}